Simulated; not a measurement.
{"formula": "Ba2CuAgN", "space_group": "P2_1/m", "property": "optical response and colour of a metal", "method": {"name": "r²SCAN+rVV10", "program": "dft", "known_error": "In our tests on 21 metals, its reflectance near 633 nm missed the measured one by 4 percentage points in the median, but by 19 to 28 in copper, TiN and AuAl₂, and in an earlier test by 38 in VN."}, "notes": ["The spectrum is that of independent particles, without local fields or spin–orbit coupling. The free electrons' damping isn't calculated, but taken as 0.1 eV. The transitions between bands are smeared by 0.1 eV, and their lifetimes, which would smooth peaks and dips, are left out.", "A reflectance is a flat surface's at normal incidence, and the colour is that of its mirror reflection in daylight. They and ε are means over polarisations. The film is free-standing and has that mean ε, and the sunlight is AM1.5G. The sphere is far smaller than the wavelength, and a value for a range is a mean over photon energy.", "The lowest plasmon is taken as the first energy at which ε₁ rises through zero with an ε₂ under 2, or under 5 if that zero is sharp."], "values": {"unscreened_plasma_energy_of_free_electrons_eV": 2.42, "least_unscreened_plasma_energy_over_polarisations_eV": 0.81, "polarisation_of_plasmon_and_onset": "in the direction in which the crystal conducts best", "lowest_plasmon_eV": null, "interband_onset_eV": null, "reflectance_percent": {"450 nm": 36, "550 nm": 42, "633 nm": 41, "650 nm": 41}, "permittivity_at_633_nm": {"ε1": 5.4, "ε2": 13}, "interband_ε2": {"0.5 eV": 17, "0.75 eV": 10, "1 eV": 7.4, "1.25 eV": 8.1, "1.5 eV": 7.1, "2 eV": 12, "3 eV": 6.4, "5 eV": 3.7}, "colour_CIELAB": {"L*": 70, "a*": -1, "b*": 5, "C*": 5}, "sunlight_absorbed_by_an_opaque_piece_percent": 60, "daylight_through_a_10_nm_film_percent": 37, "width_of_hyperbolic_range_eV": 0.51, "absorption_of_a_small_sphere_in_water_um2_per_um3": {"400 to 700 nm": 21, "700 to 1350 nm": 7.9}, "mean_interband_ε2_from_800_to_2500_nm": 9.3}, "structure": {"cell": {"a": 6.918, "b": 4.261, "c": 9.285, "beta": 109.7}, "sites": [["Ba", "2e", 0.1877, 0.25, 0.367], ["Ba", "2e", 0.2162, 0.25, 0.9693], ["Cu", "2e", 0.5369, 0.25, 0.7478], ["Ag", "2e", 0.6757, 0.25, 0.3096], ["N", "2e", 0.8216, 0.25, 0.8337]], "relaxed_in": "r²SCAN+rVV10", "starting_structure": "a calculated one from the Alexandria database"}, "ground_state": {"method": "r²SCAN+rVV10", "program": "dft", "energy_above_hull_meV_per_atom": 92, "magnetic_order": "none"}, "notes_on_the_results": {"notes": ["The free electrons' plasma energy is 2.42 eV (3.5 along b, 2.1 along a and 0.8 perpendicular to the ab plane). The plasmon is given for light polarised in the direction in which the crystal conducts best. That polarisation's ε₁ first rises through zero at 1.30 eV, but with an ε₂ of 4.4 that is too damped to count as a plasmon. With such a loss a zero counts only if its width is under a fifth of its energy, and this one's width is 0.36 eV. That polarisation has no plasmon up to 19 eV.", "Up to 8 eV, the mean ε₂ of the transitions between bands has local peaks of 17 at 0.4 eV and 12 at 2.0 eV. For light polarised in the direction in which the crystal conducts best, the ε₂ of the transitions between bands is already over 1 at 0.3 eV, the lowest energy that is looked at, so no onset is given.", "At 633 nm, by axis, ε is 1.9 + 13i along b, 5.0 + 14i at 35° from c and 9.3 + 11i at 16° from a. Depending on the polarisation, the reflectance runs from 34 to 46%, a contrast of 12 points.", "Between 0.5 and 5 eV, a small sphere of it in water absorbs with its most prominent peak at 4.96 eV, where its cross-section for each volume is 77 μm² per μm³ and ε is −0.13 + 3.4i for the polarisation that absorbs most. The sphere's plasmon needs ε₁ near −3.5 and a small ε₂.", "From 0.59 eV to 1.10 eV the crystal is hyperbolic: ε₁ is negative for one polarisation and positive for another, and in both larger in size than ε₂. The loss matters least at 1.00 eV, where ε is −9.1 + 5.7i along b and 9.3 + 5.7i at 26° from c. Its lower end is set by the negative ε₁, and just beyond it ε is −36 + 37i along b. Its upper end is set by the negative ε₁, and just beyond it ε is −4.8 + 5.0i along b.", "r²SCAN+rVV10 puts the filled d bands of Cu and Ag too high, so any transitions from them begin too low, in a true metal by some tenths of an eV."]}, "run_times": {"this_property": ["r²SCAN+rVV10 single point with independent-particle optics (10 atoms, 240 k-points, 120-point k-mesh for the optics, 156 bands, k·p interpolation between the k-points): 46 s on 16 vCPUs (AMD EPYC)."]}}